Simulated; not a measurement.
{"formula": "KSr2OsO5", "space_group": "Immm", "property": "Bader charges", "method": {"name": "r²SCAN, with Bader's analysis of the density", "program": "our DFT code", "known_error": "In our tests on over 100 crystals, our DFT code's and VASP's mean charges of an element differed by 0.01 e in the median, and by about 0.3 e at most, in perchlorates, where our DFT code's match a calculation with all the electrons."}, "notes": ["Sites are numbered by element in the order of the structure's list, and are given only where an element's atoms differ by 0.05 e or more.", "A Bader charge is not an oxidation state: in a salt it's usually smaller, and in an alloy it also counts how the atoms share the space.", "Our own script averages the atoms' charges, and gives any maximum of the density on a bond between two like atoms of a non-metal or metalloid to those atoms.", "The values leave out spin–orbit coupling.", "The remaining notes are on the crystal's structure and ground state.", "With spin–orbit coupling a gap in r²SCAN is usually too narrow, so it needn't be nearer the real one than the gap without.", "The magnetic orders were compared without spin–orbit coupling, which is strong on Os, and can change which is lowest.", "r²SCAN can choose the wrong magnetic order, or give one to a crystal that really has none."], "caution": "The crystal's structure or ground state is in some doubt; see the notes after the results.", "values": {"mean_charges_e": {"K": 0.84, "Sr": 1.57, "Os": 2.3, "O": -1.26}, "charges_of_unlike_sites_e": {"O1": -1.15, "O2": -1.29}, "mean_basin_volumes_Å3": {"K": 19.3, "Sr": 16.8, "Os": 10.7, "O": 14.6}}, "structure": {"cell": {"a": 3.871, "b": 6.14, "c": 11.485}, "sites": [["K", "2a", 0, 0, 0], ["Sr", "4j", 0.5, 0, 0.2779], ["Os", "2c", 0.5, 0.5, 0], ["O", "2d", 0.5, 0, 0.5], ["O", "8l", 0, 0.2184, 0.3724]], "relaxed_in": "r²SCAN", "starting_structure": "a calculated one from the Alexandria database"}, "ground_state": {"method": "r²SCAN", "program": "our DFT code", "energy_above_hull_meV_per_atom": 0, "magnetic_order": "antiferromagnetic"}, "notes_on_the_results": {"notes": ["The remaining notes are on the crystal's structure and ground state.", "Without a U, the gap in r²SCAN of a compound with moments on an open d shell can be several times too narrow."]}, "run_times": {"this_property": ["Our DFT code, r²SCAN single point with Bader charges (18 atoms, 150 k-points, spin-polarised): 13 s on 16 vCPUs (Intel Xeon)."]}}